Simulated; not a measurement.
{"formula": "Ba3MgTa2O9", "space_group": "P-3m1", "property": "relaxed structure and ground state", "method": {"name": "RPBE", "program": "dft", "in_general": "The crystal is relaxed with density functional theory in a plane-wave PAW code, using RPBE, a GGA functional, with spin. DFT starts from a learned potential's guess (PET-MAD or PET-OMat) where that lies near the starting structure, and from the starting structure too where the guess goes far. A few collinear magnetic orders are tried wherever a moment survives, and the relaxation keeps the starting symmetry unless such an order lowers it. All this is at 0 K, for perfectly ordered crystals, without zero-point energy, spin–orbit coupling, a Hubbard U or long-range dispersion forces."}, "structure": {"cell": {"a": 5.881, "c": 7.224}, "sites": [["Ba", "1a", 0, 0, 0], ["Ba", "2d", "1/3", "2/3", 0.3341], ["Mg", "1b", 0, 0, 0.5], ["Ta", "2d", "1/3", "2/3", 0.8228], ["O", "3e", 0.5, 0, 0], ["O", "6i", 0.1728, 0.8272, 0.6763]], "relaxed_in": "RPBE", "starting_structure": "a measured one from the Crystallography Open Database", "before_relaxation": {"space_group": "P-3m1", "cell": {"a": 5.774, "c": 7.094}, "sites": [["Ba", "1a", 0, 0, 0], ["Ba", "2d", "1/3", "2/3", 0.335], ["Mg", "1b", 0, 0, 0.5], ["Ta", "2d", "1/3", "2/3", 0.8224], ["O", "3e", 0.5, 0, 0], ["O", "6i", 0.1708, 0.8292, 0.6748]]}}, "values": {"volume_Å3_per_atom": 14.42, "density_g_per_cm3": 7.23, "formation_energy_eV_per_atom": -2.828, "band_gap_eV": 3.4, "least_direct_gap_eV": 3.58, "magnetic_order": "none"}, "measured": ["Measured at an unlisted temperature: a = 5.774 Å and c = 7.094 Å (Lufaso, Chemistry of Materials, 2004; COD 4000400). The relaxed volume is 5.6% larger. In the measured cell, the relaxed fractional coordinates put every atom within 0.03 Å of its measured place."], "notes_on_the_results": {"notes": ["Relaxed Ba₃MgTa₂O₉: space group P-3m1, 15 atoms in the primitive cell, 14.42 Å³ per atom, 7.23 g/cm³", "Neighbours: Ba1 has 12 O (6 at 2.93 and 6 at 2.94 Å) [BaO₁₂ cuboctahedron]. Ba2 has 12 O (6 at 2.94, 3 at 2.95 and 3 at 2.96 Å) [BaO₁₂ cuboctahedron]. Mg has 6 O at 2.17 Å [MgO₆ octahedron]. Ta has 6 O (3 at 1.95 and 3 at 2.13 Å) [TaO₆ octahedron]. O1 has 2 Ta at 2.13 Å (180° apart) and 4 Ba (2 at 2.94 and 2 at 2.95 Å). O2 has 1 Ta at 1.95 Å, 1 Mg at 2.17 Å and 4 Ba (1 at 2.93, 2 at 2.94 and 1 at 2.96 Å). The shortest Ba–Ta distance is 3.53 Å and Ba–Mg 3.60 Å.", "Formation energy: −2.828 eV per atom, from bcc Ba (space group Im-3m), hcp Mg (space group P6_3/mmc), bcc Ta (space group Im-3m) and O₂ molecules.", "Magnetism: no moments survive from a start with parallel spins.", "Band gap (RPBE): 3.40 eV, indirect, from A to Γ. The least direct gap is 3.58 eV, at a point near k = (0, 0, 0.1). Here k is in the reciprocal axes of the conventional cell."]}, "run_times": {"this_calculation": ["RPBE single point, 2 runs (15 atoms): 6 s (240 k-points) and 10 s (4×4×4 k-mesh, spin-polarised) on 4 vCPUs (AMD EPYC).", "RPBE relaxation (15 atoms, 4×4×4 k-mesh, 8 steps): 22 s on 4 vCPUs (AMD EPYC).", "RPBE single point with band energies, 3 runs (15 atoms, 4×4×4 k-mesh): from 4 s (bands at 7 k-points) to 7 s (bands at 6 k-points) on 4 vCPUs, summing to 18 s.", "Together these used 3.7 vCPU-minutes."]}}